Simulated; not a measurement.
{"formula": "La2AgAl", "space_group": "Pmm2", "property": "optical response and colour of a metal", "method": {"name": "r²SCAN", "program": "dft", "known_error": "In our tests on 21 metals, its reflectance near 633 nm missed the measured one by 4 percentage points in the median, but by 19 to 28 in copper, TiN and AuAl₂, and in an earlier test by 38 in VN."}, "notes": ["The spectrum is that of independent particles, without local fields or spin–orbit coupling. The free electrons' damping isn't calculated, but taken as 0.1 eV. The transitions between bands are smeared by 0.1 eV, and their lifetimes, which would smooth peaks and dips, are left out.", "A reflectance is a flat surface's at normal incidence, and the colour is that of its mirror reflection in daylight. They and ε are means over polarisations. The film is free-standing and has that mean ε, and the sunlight is AM1.5G. The sphere is far smaller than the wavelength, and a value for a range is a mean over photon energy.", "r²SCAN puts the filled d bands of Ag too high, so any transitions from them begin too low, in a true metal by some tenths of an eV. r²SCAN misplaces the f levels of La, so the transitions from or to them are unreliable.", "The lowest plasmon is taken as the first energy at which ε₁ rises through zero with an ε₂ under 2, or under 5 if that zero is sharp. The strongest peak of energy loss can lie far higher. Over 8 eV ε₁ often grazes zero, so the plasmon can be many eV wide, and another zero could have counted. Its energy hasn't been tested against measurement."], "caution": "The crystal's structure or ground state is in some doubt; see the notes after the results.", "structure": {"cell": {"a": 3.76, "b": 5.061, "c": 5.606}, "sites": [["La", "1a", 0, 0, 0], ["La", "1b", 0, 0.5, 0.3823], ["Ag", "1c", 0.5, 0, 0.5422], ["Al", "1d", 0.5, 0.5, 0.8592]], "relaxed_in": "r²SCAN", "starting_structure": "a calculated one from the Alexandria database"}, "values": {"unscreened_plasma_energy_of_free_electrons_eV": 2.97, "least_unscreened_plasma_energy_over_polarisations_eV": 2.36, "polarisation_of_plasmon_and_onset": "along a", "lowest_plasmon_eV": 11.49, "interband_onset_eV": null, "reflectance_percent": {"450 nm": 55, "550 nm": 63, "633 nm": 61, "650 nm": 62}, "permittivity_at_633_nm": {"ε1": -6.1, "ε2": 22}, "interband_ε2": {"0.5 eV": 72, "0.75 eV": 54, "1 eV": 37, "1.25 eV": 35, "1.5 eV": 32, "2 eV": 22, "3 eV": 11, "5 eV": 5.8}, "plasmonic_quality_−ε1/ε2_at_633_nm": 0.28, "colour_CIELAB": {"L*": 83, "a*": -3, "b*": 5, "C*": 6}, "sunlight_absorbed_by_an_opaque_piece_percent": 38, "daylight_through_a_10_nm_film_percent": 23, "width_of_hyperbolic_range_eV": 0.0, "absorption_of_a_small_sphere_in_water_um2_per_um3": {"400 to 700 nm": 18, "700 to 1350 nm": 4.4}, "mean_interband_ε2_from_800_to_2500_nm": 44}, "ground_state": {"method": "r²SCAN", "program": "dft", "energy_above_hull_meV_per_atom": 47, "magnetic_order": "none"}, "notes_on_the_results": {"notes": ["The free electrons' plasma energy is 2.97 eV (3.6 along a, 2.4 along b and 2.8 along c). The plasmon is given for light polarised along a, where the crystal conducts best. That polarisation's ε₁ first rises through zero at 0.98 eV, but with an ε₂ of 33 that is too damped to count as a plasmon. The lowest zero that is sharp, or has little loss, is the plasmon at 11.49 eV.", "For light polarised along a, the ε₂ of the transitions between bands is already over 1 at 0.3 eV, the lowest energy that is looked at, so no onset is given. A clear window, in which it stays under 1 just above the plasmon, is looked for only where the plasmon lies under 5 eV.", "At 633 nm, depending on the polarisation, it reflects 62% along a, 64% along b and 57% along c, a contrast of 7 points.", "The absorption of a small sphere of it in water has no strong, clear peak between 0.5 and 5 eV, but rises to 83 μm² per μm³ by 5 eV. The sphere's plasmon needs ε₁ near −3.5 and a small ε₂.", "From 0.3 eV, the lowest energy that is looked at, to 1.00 eV, ε₁ is negative for one polarisation and positive for another, and that is the widest of several such stretches. But to count as hyperbolic it has to be larger in size than ε₂ in both, and no such range is 0.05 eV wide. Within that stretch it comes nearest at 0.47 eV, where ε is −39 + 87i along a, 41 + 91i along b and 17 + 65i along c.", "The remaining notes are on the crystal's structure and ground state.", "Another structure of this formula, one from Alexandria in space group P4/mmm, lies 14 meV per atom below the crystal."]}, "run_times": {"this_property": ["r²SCAN single point with independent-particle optics (4 atoms, 540 k-points, 270-point k-mesh for the optics, 77 bands, k·p interpolation between the k-points): 79 s on 4 vCPUs (Intel Xeon)."]}}